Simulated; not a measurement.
{"formula": "SrTaF7", "space_group": "P2_1/m", "property": "point defect", "of": {"defect": "O on F's site", "site": ["F", "4f", 0.1923, 0.0758, 0.6412]}, "method": {"name": "HSE06 supercell at one k-point, with the atoms held where r²SCAN left them after a search in PBEsol, and corrected for its size", "program": "VASP 6.6.1, with our DFT code for the band gap and the permittivities, and pydefect 0.10.1 for the correction", "known_error": "Only two deep acceptors' levels were checked, which were 0.06 and 0.13 eV deeper than measured."}, "notes": ["Only the nearest neighbours are listed, so longer bonds may be left out.", "The remaining notes are on the crystal's structure and ground state.", "The gap of a halide in r²SCAN is typically 25 to 35% too narrow, by our tests."], "caution": "Some of these results are doubtful; see the notes after them.", "structure": {"cell": {"a": 4.875, "b": 7.218, "c": 6.718, "beta": 94.29}, "sites": [["Sr", "2e", 0.031, 0.25, 0.3169], ["Ta", "2e", 0.4644, 0.25, 0.7817], ["F", "2e", 0.1671, 0.25, 0.9542], ["F", "2e", 0.5837, 0.25, 0.5053], ["F", "2e", 0.649, 0.25, 0.0514], ["F", "4f", 0.1923, 0.0758, 0.6412], ["F", "4f", 0.3239, 0.5264, 0.2155]], "relaxed_in": "r²SCAN", "starting_structure": "a calculated one from the Materials Project"}, "values": {"host_band_gap_eV": 7.85, "stable_charges": [2, 1, 0, -1], "transition_levels": [{"charges": "+2/+1", "above_valence_band_eV": 1.57, "below_conduction_band_eV": 6.27}, {"charges": "+1/0", "above_valence_band_eV": 1.78, "below_conduction_band_eV": 6.07}, {"charges": "0/-1", "above_valence_band_eV": 3.79, "below_conduction_band_eV": 4.05}]}, "ground_state": {"method": "r²SCAN", "program": "our DFT code", "energy_above_hull_meV_per_atom": 0, "magnetic_order": "none"}, "notes_on_the_results": {"notes": ["Charges from +3 to −1 were calculated, in a supercell of 72 atoms whose images lie 9.9 Å apart. There, at one mean-value k-point, away from Γ, VASP relaxed 16 defect structures with PBEsol, and then, with r²SCAN, the best at each charge that the defect held. A relaxation stops, often at its first step in the second functional, once it is predicted to gain under 4 meV more in the first or 8 meV in the second, and that gain is counted. One that runs out of steps may have up to 50 meV left. The size correction (after Kumagai and Oba) uses a static permittivity of 7.7 to 8.6 by axis. Of three sites it is on the one that is lowest at a charge of −1, by 0.05 and 0.17 eV in PBEsol. Its other charges were started only there, and on another site its levels may differ. Of the five sites that F has, only three were calculated.", "VASP then ran HSE06 on four of the defect's structures and on the perfect cell, with the atoms held. Those are the states that were stable in r²SCAN or might become so, and the hybrid hasn't tested any other charge. The valence-band top is the perfect cell's highest level, moved by r²SCAN's step from its k-point to the true top, and the gap of 7.8 eV is HSE06's by our DFT code. These values leave out spin–orbit coupling, which narrows the ground state's gap by 0.04 eV.", "As the Fermi level rises through the gap, the defect's charge goes from +2 to +1, then 0, then −1. (+2/+1) lies 1.57 eV above the valence-band top and 6.27 eV below the conduction-band bottom. (+1/0) lies 1.78 eV above the valence-band top and 6.07 eV below the conduction-band bottom. (0/−1) lies 3.79 eV above the valence-band top and 4.05 eV below the conduction-band bottom.", "Counting from the valence-band top, the study from r²SCAN's energies, in the same gap, has (+2/+1) at 1.62 eV; (+1/0) at 1.62 eV; (0/−1) at 3.74 eV.", "At a charge of −1, it has 1 Ta at 1.82 Å and 2 Sr at 2.46 to 2.60 Å, where F had 1 Ta at 2.01 Å and 2 Sr at 2.59 to 2.62 Å. At a charge of 0, with one unpaired electron and 86% of the atoms' spin on one O, it has 1 Ta at 2.02 Å, 1 F at 2.40 Å and 2 Sr at 2.62 Å, where F had 1 Ta at 2.01 Å, 1 F at 2.46 Å and 2 Sr at 2.59 to 2.62 Å. At a charge of +1, it has 1 F at 1.48 Å, 1 Ta at 2.08 Å and 1 Sr at 2.73 Å, where F had 1 Ta at 2.01 Å and 2 Sr at 2.59 to 2.62 Å (of which 1 Sr is now 2.83 Å away), and one F atom has moved 1.1 Å towards the defect's site. At a charge of +2, with one unpaired electron and 81% of the atoms' spin on one O, it has 1 F at 1.39 Å and 1 Sr at 2.76 Å, where F had 1 Ta at 2.01 Å and 2 Sr at 2.59 to 2.62 Å (of which 1 Sr is now 3.46 Å away and 1 Ta is now 2.47 Å away), and lies 0.6 Å off the site, and 2 F atoms have moved 1.2 to 1.5 Å off their sites.", "At a charge of +2, HSE06 leaves a force of 1.8 eV/Å, net of any in the perfect cell, on an atom, so that state might gain up to some tenths of an eV by relaxing.", "The charge +1 is stable by only 0.10 eV, which is within this method's error, so it may not be stable at all. In the study in r²SCAN, the last hole at a charge of +2 and +1 is bound hardly more deeply, if at all, than one that traps itself in the perfect crystal, which gains 1.61 eV with its self-interaction avoided. So it may belong or pass to the host, and those charges may not be stable. HSE06 often makes so wide a gap too narrow, by a few tenths of an eV or, in the widest, by over 2 eV, so levels may lie further from one edge or both than is given, and one just inside the true gap may be missed."]}, "run_times": {"this_property": ["Our DFT code, r²SCAN single point (18 atoms, 40 k-points): 8 s on 4 vCPUs (AMD EPYC).", "Our DFT code, HSE06 single point with band energies (18 atoms, 24 k-points, bands at 2 k-points): 48 s on 16 vCPUs (AMD EPYC).", "Our DFT code, r²SCAN single point with band energies (18 atoms, 72 k-points, bands at 4 k-points): 11 s on 4 vCPUs (AMD EPYC).", "Our DFT code, r²SCAN DFPT Γ-point phonons, permittivity and Born charges with their ground state (18 atoms, 40 k-points, further k-points of its own for the field's response): 30 s on 16 vCPUs (AMD EPYC).", "pydefect, finite-size charge corrections, 20 runs: 2 to 3 s each on 4 vCPUs, summing to 46 s.", "Its runs, timed or not, include those on the perfect crystal, and the semilocal search for the defect's structures."]}}